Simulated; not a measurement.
{"formula": "Pd3CrO6", "space_group": "Cmmm", "property": "Bader charges", "method": {"name": "r²SCAN, with Bader's analysis of the density", "program": "our DFT code", "known_error": "In our tests on over 100 crystals, our DFT code's and VASP's mean charges of an element differed by 0.01 e in the median, and by about 0.3 e at most, in perchlorates, where our DFT code's match a calculation with all the electrons."}, "notes": ["Sites are numbered by element in the order of the structure's list, and are given only where an element's atoms differ by 0.05 e or more.", "A Bader charge is not an oxidation state: in a salt it's usually smaller, and in an alloy it also counts how the atoms share the space.", "Our own script averages the atoms' charges, and gives any maximum of the density on a bond between two like atoms of a non-metal or metalloid to those atoms.", "Electrons between the atoms, as in an electride, count as an atom's unless the density has a maximum there.", "The remaining notes are on the crystal's structure and ground state.", "Without a U, r²SCAN can turn an insulating oxide or halide with moments into a metal.", "r²SCAN can give a metal moments that are too large, or that the real one lacks, and can choose the wrong order."], "caution": "The crystal's structure or ground state is in some doubt; see the notes after the results.", "structure": {"cell": {"a": 7.207, "b": 9.905, "c": 3.09}, "sites": [["Pd", "2a", 0, 0, 0], ["Pd", "4f", 0.25, 0.25, 0.5], ["Cr", "2b", 0.5, 0, 0], ["O", "4j", 0, 0.3689, 0.5], ["O", "8p", 0.212, 0.1236, 0]], "relaxed_in": "r²SCAN", "starting_structure": "a calculated one from the Alexandria database"}, "values": {"mean_charges_e": {"Pd": 1.23, "Cr": 1.86, "O": -0.93}, "charges_of_unlike_sites_e": {"Pd1": 0.99, "Pd2": 1.35, "O1": -1.0, "O2": -0.89}, "mean_basin_volumes_Å3": {"Pd": 13.2, "Cr": 8.5, "O": 10.4}}, "ground_state": {"method": "r²SCAN", "program": "our DFT code", "energy_above_hull_meV_per_atom": 132, "magnetic_order": "antiferromagnetic"}, "notes_on_the_results": {"notes": ["The remaining notes are on the crystal's structure and ground state.", "In its magnetic order, a distortion shifts atoms by up to 0.04 Å, which is averaged out in the structure that is given."]}, "run_times": {"this_property": ["Our DFT code, r²SCAN single point with Bader charges (20 atoms, 384 k-points, spin-polarised): 79 s on 16 vCPUs (AMD EPYC)."]}}